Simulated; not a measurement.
{"material": "amorphous Si₈₇Sr₁₃ oxynitride with 67% N", "nominal_atomic_percent": {"N": 39.09, "O": 19.25, "Si": 36.24, "Sr": 5.41}, "how_its_cells_were_made": "The learned potential PET-MAD-S 1.6 cooled 6 melts of about 102 atoms (starting temperature 3600 to 4400 K) at 79 to 97 K/ps, with its pressure corrected to DFT's, to 45% of their starting temperature, and then to 300 K in a few ps. VASP, in r²SCAN+rVV10 without spin, then relaxed each glass's atoms and volume at 0 K. Springs kept the hot anions from pairing. So fast a quench leaves more disorder than a real glass has, and the composition may really crystallise or unmix.", "cell": "Number 4 of 6. One cell's values scatter about the glass's.", "atoms_in_the_cell": {"N": 40, "O": 19, "Si": 37, "Sr": 5}, "structure": {"method": "A learned potential's quench, last relaxed in r²SCAN+rVV10 by our DFT code.", "cubic_cell_side_angstrom": 10.861, "positions_angstrom": {"N": [[4.26, 9.49, 1.29], [6.91, 10.34, 1.5], [9.48, 9.12, 3.64], [0.5, 8.39, 1.77], [8.19, 6.32, 10.68], [9.74, 10.79, 0.89], [1.57, 5.88, 6.63], [5.19, 1.15, 5.45], [4.11, 3.55, 2.05], [0.26, 9.62, 10.11], [6.2, 5.22, 1.45], [8.1, 7.64, 7.99], [4.47, 10.39, 7.5], [5.36, 9.81, 3.91], [6.32, 1.9, 7.75], [6.28, 7.97, 10.74], [0.08, 0.85, 3.55], [0.2, 7.88, 7.98], [9.76, 10.47, 8.29], [1.89, 4.99, 0.53], [3.13, 1.15, 3.4], [7.27, 10.29, 6.89], [9.35, 6.71, 3.24], [7.87, 4.66, 4.11], [8.16, 1.02, 9.84], [4.42, 7.18, 4.84], [9.69, 6.41, 6.0], [2.98, 8.13, 7.16], [8.13, 0.54, 3.45], [7.24, 8.04, 5.11], [3.54, 1.62, 8.78], [6.76, 7.26, 2.8], [8.0, 3.51, 9.58], [9.91, 5.54, 8.74], [1.31, 3.0, 2.09], [0.97, 7.44, 4.36], [1.52, 10.39, 7.5], [1.67, 10.8, 1.47], [4.13, 4.1, 10.28], [3.72, 1.38, 0.67]], "O": [[2.53, 4.17, 8.3], [8.34, 2.08, 1.39], [8.9, 1.84, 7.27], [5.55, 10.53, 9.94], [5.65, 1.44, 2.79], [3.05, 10.09, 5.24], [5.36, 4.95, 3.96], [6.12, 2.71, 0.4], [1.55, 2.68, 10.24], [10.14, 4.15, 0.25], [4.29, 5.81, 7.25], [5.69, 8.03, 7.14], [2.82, 5.53, 3.11], [9.71, 10.82, 5.69], [2.32, 6.49, 9.23], [8.51, 9.07, 10.22], [10.74, 4.82, 4.52], [3.41, 4.4, 5.44], [3.0, 10.15, 9.92]], "Si": [[7.74, 7.78, 9.72], [9.65, 10.76, 4.08], [6.84, 6.73, 0.9], [1.73, 7.18, 7.77], [8.84, 0.17, 7.01], [8.27, 7.94, 3.72], [4.15, 0.25, 4.56], [9.35, 10.48, 10.0], [0.8, 3.61, 0.5], [7.64, 2.33, 10.81], [3.92, 5.56, 4.32], [6.69, 5.4, 3.14], [0.33, 9.86, 0.92], [2.93, 4.94, 6.92], [2.77, 5.01, 9.81], [5.77, 8.16, 4.17], [3.17, 10.57, 0.62], [4.19, 1.85, 2.22], [10.68, 7.9, 3.22], [9.22, 5.59, 4.54], [1.49, 1.15, 2.71], [7.19, 8.56, 6.8], [0.36, 9.6, 8.41], [0.49, 6.22, 5.36], [5.21, 3.98, 0.77], [2.57, 4.28, 2.04], [5.79, 0.52, 6.91], [2.95, 9.84, 6.89], [3.35, 2.39, 10.19], [7.79, 2.09, 8.48], [4.18, 0.09, 9.07], [8.37, 0.39, 1.69], [4.36, 7.34, 6.63], [9.63, 6.8, 7.67], [8.98, 4.86, 9.92], [6.46, 0.04, 3.08], [5.71, 9.59, 0.43]], "Sr": [[1.1, 1.84, 7.93], [0.17, 7.04, 10.64], [6.06, 3.37, 5.81], [2.71, 8.67, 3.1], [9.71, 2.98, 3.17]]}}, "density": {"method": "The volume that VASP's r²SCAN+rVV10 gave after the learned potential's quench.", "known_error": "It was 4% from the measured density (root mean square) in 45 oxide glasses and dense films.", "g_per_cm3": 3.03}, "thermal_conductivity": {"method": "Calculated by the harmonic theory of Allen and Feldman, in r²SCAN+rVV10 without spin, by our plane-wave PAW DFT code. That relaxed the cell's atoms again at its volume, to 0.003 eV/Å, and found its force constants by perturbation theory, at 500 eV and Γ. They were interpolated to 4×4×4 wavevectors, with the long-ranged forces of the Born charges. A mode's diffusivity sums its couplings to the others by the heat flux, and we gave that sum's delta function a Gaussian's standard deviation of 1.6 meV, which is four spacings of the lower half of the modes. The modes have Bose–Einstein statistics, and the structure is frozen at every temperature. Anharmonicity, the long free paths of sound waves, any electrons' heat and a film's interfaces are left out.", "known_error": "It usually reads low, and it failed its check on films. For about 55 bulk oxide glasses at room temperature, it gave a median 0.8 of the measured value, and 0.65 to 1.1 for eight in ten. About a quarter of those were measured as diffusivities, which we multiplied by our own heat capacities. For 19 oxide and nitride films the median was 0.8 too, but that range was 0.5 to 1.6, and it predicted the changes between one laboratory's films no better than assuming none. In–Zn and In–Ga–Zn oxides read 0.45 to 0.75, and no oxide of Hf or Zr could be checked. Other temperatures are nearly unchecked, and the cold values can be much lower still, as Si₃N₄'s was at 100 K.", "at_300_k_w_per_m_k": 0.976, "along_x_y_and_z_at_300_k_w_per_m_k": [1.08, 0.787, 1.07], "by_temperature_w_per_m_k": {"100 K": 0.379, "150 K": 0.596, "200 K": 0.76, "250 K": 0.883, "300 K": 0.976, "400 K": 1.1, "500 K": 1.18, "600 K": 1.23}}, "dielectric_response": {"method": "Perturbation theory in r²SCAN+rVV10 by our DFT code, on a shifted 2×2×2 mesh, with the ions' part from the harmonic modes at Γ. One soft mode can dominate that part in a cell.", "known_error": "These weren't themselves checked against measurements. In 356 oxide cells both constants were a median 2% above those of a method in VASP, whose static constant erred by about 25% against measured oxides. That one was 1.6 to 1.8 times too high for five of nine films with much La or Zr, and only 0.4 to 0.6 of the four highest measured constants, those of Nb₂O₅, SrTa₂O₆, LaLuO₃ and a bismuth borate.", "electronic_dielectric_constant": 3.46, "static_dielectric_constant": 7.79, "mean_born_charges_e": {"N": -2.31, "O": -1.94, "Si": 3.16, "Sr": 2.51}}, "run_times": ["r²SCAN+rVV10 relaxation, perturbation theory with a field and Allen–Feldman sums in our DFT code (101 atoms): 419 s on 16 vCPUs (AMD EPYC)."]}